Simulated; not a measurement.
{"formula": "La2CoNi3Ge4", "space_group": "P-4m2", "property": "magnetic moments under pressure", "method": {"name": "r²SCAN, from cells of slightly less and more volume with the shape and atoms relaxed, at 0 K", "program": "dft", "known_error": "In our tests of r²SCAN on three strongly magnetic metals, the net moment's fall with pressure was within 12% of the measured one in two of them, but three times too small in YFe₂, and in 29 crystals whose d ln m/d ln V was 1 or more, another meta-GGA found no magnetic order in half, and typically differed by a factor of two in the rest."}, "notes": ["The remaining notes are on the crystal's structure and ground state.", "r²SCAN puts the magnetic metals Cr, Fe and Co too low in energy beside many of their compounds, so one that has been made can seem unstable, most of all where that element is among its competing phases.", "r²SCAN can give a metal moments that are too large, or that the real one lacks, and can choose the wrong order."], "values": {"log_moment_slope_with_log_volume": 1.22, "hydrostatic_bulk_modulus_GPa": 116}, "structure": {"cell": {"a": 4.186, "c": 9.772}, "sites": [["La", "2g", 0, 0.5, 0.2499], ["Co", "1a", 0, 0, 0], ["Ni", "1b", 0.5, 0.5, 0], ["Ni", "2g", 0, 0.5, 0.6219], ["Ge", "1c", 0.5, 0.5, 0.5], ["Ge", "1d", 0, 0, 0.5], ["Ge", "2g", 0, 0.5, 0.8749]], "relaxed_in": "r²SCAN", "starting_structure": "a calculated one from the Alexandria database"}, "ground_state": {"method": "r²SCAN", "program": "dft", "energy_above_hull_meV_per_atom": 9, "magnetic_order": "antiferromagnetic"}, "notes_on_the_results": {"notes": ["With 2% less and more volume (steps of 0.02 in ln V), and the shape and atoms relaxed, in the same magnetic order, the pressure changes by +2.43 and −2.21 GPa, which is a bulk modulus of 116 GPa. Each 1% of volume changes a by 0.34% and c by 0.32%.", "The integral of the spin density's size, which is 0.20 μB per atom, changes by −2.55% when squeezed and by +2.35% when stretched, so d ln m/d ln V is 1.22."]}, "run_times": {"this_property": ["r²SCAN relaxation in a fixed cell, 7 runs (20 atoms, 294 k-points, spin-polarised): from 81 s (2 steps) to 2.5 min (4 steps) on 16 vCPUs (AMD EPYC), summing to 12 min."]}}